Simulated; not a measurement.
{"formula": "LaSi5", "space_group": "C2/m", "property": "phonon-limited electrical resistivity", "method": {"name": "An attempt at harmonic phonons and their coupling to the electrons by linear response in r²SCAN, without spin–orbit coupling", "program": "dft", "known_error": "In our tests, several metals that have been made had an imaginary phonon in PBEsol, and of the 48 that didn't, three had one in r²SCAN."}, "values": {"resistivity_300K_microohm_cm": null}, "structure": {"cell": {"a": 15.022, "b": 3.919, "c": 8.913, "beta": 106.36}, "sites": [["La", "4i", 0.0788, 0, 0.2565], ["Si", "4i", 0.1389, 0, 0.6967], ["Si", "4i", 0.1682, 0, -0.0262], ["Si", "4i", 0.261, 0, 0.5798], ["Si", "4i", 0.4314, 0, 0.0374], ["Si", "4i", 0.4517, 0, 0.3722]], "relaxed_in": "r²SCAN", "starting_structure": "a calculated one from the Materials Project"}, "ground_state": {"method": "r²SCAN", "program": "dft", "energy_above_hull_meV_per_atom": 187, "magnetic_order": "none"}, "notes_on_the_results": {"notes": ["No value is given. In r²SCAN it has an imaginary harmonic phonon, of 10.3i meV at Γ. The crystal may distort, or be held by its atoms' own motion, or the functional may be wrong. In that phonon, Si has 96% of the atoms' mean square displacement. That displacement is 100% in the plane of a and c. Of the mean square motion between Si and its nearest neighbours (Si), 2% is along the bonds and the rest across them."]}, "run_times": {"this_property": ["r²SCAN single point (12 atoms, 36 k-points): 5 s on 4 vCPUs (AMD EPYC).", "r²SCAN single point (12 atoms, 400 k-points): 5 s on 16 vCPUs (AMD EPYC).", "r²SCAN relaxation (12 atoms, 160 k-points, 4 steps): 5 s on 16 vCPUs (AMD EPYC).", "r²SCAN DFPT electron–phonon coupling with its ground state, Boltzmann resistivity and Eliashberg equations, stopped early after an imaginary phonon (12 atoms, 243 k-points, 9-point q-mesh): 4.9 min on 60 vCPUs (AMD EPYC).", "Together these used 5.0 vCPU-hours."]}}